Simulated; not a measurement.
{"formula": "LuFe4Al8", "space_group": "I4/mmm", "property": "optical response and colour of a metal", "method": {"name": "r²SCAN", "program": "dft", "known_error": "In our tests on 21 metals, its reflectance near 633 nm missed the measured one by 4 percentage points in the median, but by 19 to 28 in copper, TiN and AuAl₂, and in an earlier test by 38 in VN."}, "notes": ["The spectrum is that of independent particles, without local fields or spin–orbit coupling. The free electrons' damping isn't calculated, but taken as 0.1 eV. The transitions between bands are smeared by 0.1 eV, and their lifetimes, which would smooth peaks and dips, are left out.", "A reflectance is a flat surface's at normal incidence, and the colour is that of its mirror reflection in daylight. They and ε are means over polarisations. The film is free-standing and has that mean ε, and the sunlight is AM1.5G. The sphere is far smaller than the wavelength, and a value for a range is a mean over photon energy.", "These are the figures of the magnetic order that is given, and can change much with that order. The plasma energy and colour can be far off if the moments are false.", "The lowest plasmon is taken as the first energy at which ε₁ rises through zero with an ε₂ under 2, or under 5 if that zero is sharp. The strongest peak of energy loss can lie far higher. Over 8 eV ε₁ often grazes zero, so the plasmon can be many eV wide, and another zero could have counted. Its energy hasn't been tested against measurement.", "The remaining notes are on the crystal's structure and ground state.", "r²SCAN can give a metal moments that are too large, or that the real one lacks, and can choose the wrong order."], "structure": {"cell": {"a": 8.656, "c": 4.982}, "sites": [["Lu", "2a", 0, 0, 0], ["Fe", "8f", 0.25, 0.25, 0.25], ["Al", "8i", 0.3401, 0, 0], ["Al", "8j", 0.2797, 0.5, 0]], "relaxed_in": "r²SCAN", "starting_structure": "a measured one from the Crystallography Open Database"}, "values": {"unscreened_plasma_energy_of_free_electrons_eV": 4.01, "least_unscreened_plasma_energy_over_polarisations_eV": 3.0, "polarisation_of_plasmon_and_onset": "across c", "lowest_plasmon_eV": 17.88, "interband_onset_eV": null, "reflectance_percent": {"450 nm": 47, "550 nm": 47, "633 nm": 52, "650 nm": 52}, "permittivity_at_633_nm": {"ε1": 0.12, "ε2": 17}, "interband_ε2": {"0.5 eV": 57, "0.75 eV": 37, "1 eV": 31, "1.25 eV": 30, "1.5 eV": 21, "2 eV": 17, "3 eV": 15, "5 eV": 12}, "colour_CIELAB": {"L*": 75, "a*": 4, "b*": 1, "C*": 4}, "sunlight_absorbed_by_an_opaque_piece_percent": 43, "daylight_through_a_10_nm_film_percent": 29, "width_of_hyperbolic_range_eV": 0.0, "absorption_of_a_small_sphere_in_water_um2_per_um3": {"400 to 700 nm": 15, "700 to 1350 nm": 5.5}, "mean_interband_ε2_from_800_to_2500_nm": 33}, "ground_state": {"method": "r²SCAN", "program": "dft", "energy_above_hull_meV_per_atom": 0, "magnetic_order": "ferromagnetic"}, "notes_on_the_results": {"notes": ["The free electrons' plasma energy is 4.01 eV (4.4 across c and 3.0 along c). The plasmon is given for light polarised across c, where the crystal conducts best. That polarisation's ε₁ first rises through zero at 2.22 eV, but with an ε₂ of 15 that is too damped to count as a plasmon. The lowest zero that is sharp, or has little loss, is the plasmon at 17.88 eV.", "For light polarised across c, the ε₂ of the transitions between bands is already over 1 at 0.3 eV, the lowest energy that is looked at, so no onset is given. A clear window, in which it stays under 1 just above the plasmon, is looked for only where the plasmon lies under 5 eV.", "At 633 nm, by axis, ε is −1.9 + 17i across c and 4.1 + 18i along c. Depending on the polarisation, it reflects 53% across c and 49% along c, a contrast of 4 points.", "The absorption of a small sphere of it in water has no strong, clear peak between 0.5 and 5 eV, but rises to 44 μm² per μm³ by 5 eV. The sphere's plasmon needs ε₁ near −3.5 and a small ε₂.", "From 0.61 eV to 2.22 eV, ε₁ is negative for one polarisation and positive for another. But to count as hyperbolic it has to be larger in size than ε₂ in both, and no such range is 0.05 eV wide. Within that stretch it comes nearest at 0.99 eV, where ε is −16 + 34i across c and 14 + 30i along c."]}, "run_times": {"this_property": ["r²SCAN single point with independent-particle optics (13 atoms, 640 k-points, 83 empty bands, spin-polarised): 11 min on 16 vCPUs (AMD EPYC)."]}}